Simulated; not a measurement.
{"series": "A molecule breaks one of a surface atom's bonds (the etchant: HF; the surface: α-cristobalite SiO₂(101) with 4.9 single silanols per nm²; the site: 1; the bond: to *O (a back bond); the atom's end groups: F; the atom's bonds to the solid: 3; the reacting element: Ge)", "what_changes": "the proton's relay", "about": "These values are gathered from the members' own records, and the series may have further members that aren't given here. A pair of members is compared in the methods that have both. The methods disagree on it if two put it in opposite orders, each by more than any stated margin, and it's otherwise too close to tell if one is within that margin. Signs are counted likewise. A percentage is null where the mean size is within the margin. Agreement between methods doesn't show that they're right.", "quantities": [{"quantity": "the adsorption energy, in eV", "methods_and_checks": ["Plane-wave PAW DFT on slabs in VASP 6.6.1, with no zero-point terms. A learned potential proposed the structures, r²SCAN+rVV10 converged them, and any other method is a single point on those. Where 17 saddles from the same search were set against experiments, mostly for small molecules on silicon and metals, r²SCAN+rVV10's energy from the gas was off by 0.38 eV on average (70% of their mean size), and too low in 16. Against seven measured activation energies of eliminations from silanes, halodisilanes and germanes in the gas, r²SCAN+rVV10 with zero-point terms was off by 0.18 eV on average (8%), and missed our mark on the changes between like reactions (0.28 eV off, or about 100% of their mean size). On those molecules ωB97M-V (7%) and CCSD(T) (5%) met our marks. The highest step of one atom's removal didn't predict the measured activation energies of eight whole etches of Si and SiO₂, and missed our mark. Three of those, all by halogens or their atoms, had a stage for which no path to a stable product was found, and the other five were off by 0.8 eV on average (about 80%). These checks, and any counts of repeated searches, are from calculations in our DFT code, another code. The quickest 26 of 28 steps that were searched afresh in both codes had the same sort of outcome, though in one a search found only a part of the path. Their r²SCAN+rVV10 barriers and other energies differed by a mean 0.018 eV (under 2%), and by at most 0.05 eV but for two reaction energies (0.13 and 0.28 eV), whose searches probably found different products. The other 2 weren't compared. RPBE has no dispersion term, so can put a state that dispersion binds, as it does a large adsorbed molecule, far too high. The methods' agreement is therefore also counted without it. A value “on a cluster” is a hybrid's on the slab, corrected to the named method on a cluster that is cut from it, and so isn't independent of that hybrid's."], "members": [{"member": "H₂O", "note": "Its own record lists a doubt. Its path starts with one bond already parted, for which no saddle was located.", "r²SCAN+rVV10": -1.42, "CCSD(T) on a cluster": -1.2, "HSE06-D3(BJ)": -1.32, "rev-vdW-DF2": -1.33, "RPBE": -0.78, "ωB97M-V on a cluster": -1.26}, {"member": "none", "r²SCAN+rVV10": -0.69, "CCSD(T) on a cluster": -0.61, "HSE06-D3(BJ)": -0.62, "rev-vdW-DF2": -0.63, "RPBE": -0.35, "ωB97M-V on a cluster": -0.62}], "agreement": {"margin": 0.03, "all methods but CCSD(T) on a cluster and RPBE and ωB97M-V on a cluster": {"on_each_member's_sign": {"agree": 2, "disagree": 0}, "on_each_pair's_order": {"agree": 1, "disagree": 0}}, "all methods": {"on_each_member's_sign": {"agree": 2, "disagree": 0}, "on_each_pair's_order": {"agree": 1, "disagree": 0}}, "HSE06-D3(BJ) against r²SCAN+rVV10": {"on_each_member's_sign": {"agree": 2, "disagree": 0}, "on_each_pair's_order": {"agree": 1, "disagree": 0}, "mean_difference": 0.085, "mean_absolute_difference_as_percent_of_the_mean_size": 8.1, "mean_absolute_difference_in_changes_between_members_as_percent_of_their_mean_size": 4.1}, "rev-vdW-DF2 against r²SCAN+rVV10": {"on_each_member's_sign": {"agree": 2, "disagree": 0}, "on_each_pair's_order": {"agree": 1, "disagree": 0}, "mean_difference": 0.075, "mean_absolute_difference_as_percent_of_the_mean_size": 7.1, "mean_absolute_difference_in_changes_between_members_as_percent_of_their_mean_size": 4.1}, "CCSD(T) on a cluster against r²SCAN+rVV10": {"on_each_member's_sign": {"agree": 2, "disagree": 0}, "on_each_pair's_order": {"agree": 1, "disagree": 0}, "mean_difference": 0.15, "mean_absolute_difference_as_percent_of_the_mean_size": 14.2, "mean_absolute_difference_in_changes_between_members_as_percent_of_their_mean_size": 19.2}, "RPBE against r²SCAN+rVV10": {"on_each_member's_sign": {"agree": 2, "disagree": 0}, "on_each_pair's_order": {"agree": 1, "disagree": 0}, "mean_difference": 0.49, "mean_absolute_difference_as_percent_of_the_mean_size": 46.4, "mean_absolute_difference_in_changes_between_members_as_percent_of_their_mean_size": 41.1}, "ωB97M-V on a cluster against r²SCAN+rVV10": {"on_each_member's_sign": {"agree": 2, "disagree": 0}, "on_each_pair's_order": {"agree": 1, "disagree": 0}, "mean_difference": 0.115, "mean_absolute_difference_as_percent_of_the_mean_size": 10.9, "mean_absolute_difference_in_changes_between_members_as_percent_of_their_mean_size": 12.3}}}, {"quantity": "the reaction energy, in eV", "methods_and_checks": ["Plane-wave PAW DFT on slabs in VASP 6.6.1, with no zero-point terms. A learned potential proposed the structures, r²SCAN+rVV10 converged them, and any other method is a single point on those. Where 17 saddles from the same search were set against experiments, mostly for small molecules on silicon and metals, r²SCAN+rVV10's energy from the gas was off by 0.38 eV on average (70% of their mean size), and too low in 16. Against seven measured activation energies of eliminations from silanes, halodisilanes and germanes in the gas, r²SCAN+rVV10 with zero-point terms was off by 0.18 eV on average (8%), and missed our mark on the changes between like reactions (0.28 eV off, or about 100% of their mean size). On those molecules ωB97M-V (7%) and CCSD(T) (5%) met our marks. The highest step of one atom's removal didn't predict the measured activation energies of eight whole etches of Si and SiO₂, and missed our mark. Three of those, all by halogens or their atoms, had a stage for which no path to a stable product was found, and the other five were off by 0.8 eV on average (about 80%). These checks, and any counts of repeated searches, are from calculations in our DFT code, another code. The quickest 26 of 28 steps that were searched afresh in both codes had the same sort of outcome, though in one a search found only a part of the path. Their r²SCAN+rVV10 barriers and other energies differed by a mean 0.018 eV (under 2%), and by at most 0.05 eV but for two reaction energies (0.13 and 0.28 eV), whose searches probably found different products. The other 2 weren't compared. RPBE has no dispersion term, so can put a state that dispersion binds, as it does a large adsorbed molecule, far too high. The methods' agreement is therefore also counted without it. A value “on a cluster” is a hybrid's on the slab, corrected to the named method on a cluster that is cut from it, and so isn't independent of that hybrid's. A relay comes back unchanged, so it can't change this energy. Any differences here only show which forms of the surface and the product each case's search found."], "members": [{"member": "H₂O", "note": "Its own record lists a doubt. It's to the lowest product found, which is at another bond or site than the path.", "r²SCAN+rVV10": -0.35, "HSE06-D3(BJ)": -0.19, "rev-vdW-DF2": -0.25, "RPBE": 0.05}, {"member": "none", "note": "It's to the lowest product found, which is at another bond or site than the path. The path's own is +0.17 eV in r²SCAN+rVV10.", "r²SCAN+rVV10": -0.35, "HSE06-D3(BJ)": -0.19, "rev-vdW-DF2": -0.24, "RPBE": 0.06}], "agreement": {"margin": 0.03, "all methods but RPBE": {"on_each_member's_sign": {"agree": 2, "disagree": 0}, "on_each_pair's_order": {"agree": 0, "disagree": 0, "too_close_to_tell": 1}}, "all methods": {"on_each_member's_sign": {"agree": 0, "disagree": 2}, "on_each_pair's_order": {"agree": 0, "disagree": 0, "too_close_to_tell": 1}}, "HSE06-D3(BJ) against r²SCAN+rVV10": {"on_each_member's_sign": {"agree": 2, "disagree": 0}, "on_each_pair's_order": {"agree": 0, "disagree": 0, "too_close_to_tell": 1}, "mean_difference": 0.16, "mean_absolute_difference_as_percent_of_the_mean_size": 45.7, "mean_absolute_difference_in_changes_between_members_as_percent_of_their_mean_size": null}, "rev-vdW-DF2 against r²SCAN+rVV10": {"on_each_member's_sign": {"agree": 2, "disagree": 0}, "on_each_pair's_order": {"agree": 0, "disagree": 0, "too_close_to_tell": 1}, "mean_difference": 0.105, "mean_absolute_difference_as_percent_of_the_mean_size": 30.0, "mean_absolute_difference_in_changes_between_members_as_percent_of_their_mean_size": null}, "RPBE against r²SCAN+rVV10": {"on_each_member's_sign": {"agree": 0, "disagree": 2}, "on_each_pair's_order": {"agree": 0, "disagree": 0, "too_close_to_tell": 1}, "mean_difference": 0.405, "mean_absolute_difference_as_percent_of_the_mean_size": 115.7, "mean_absolute_difference_in_changes_between_members_as_percent_of_their_mean_size": null}}}]}